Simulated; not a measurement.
{"material": "amorphous Si₆₉Al₃₁ oxynitride with 7% N", "family": "silicate glasses and oxynitrides", "design": {"base": "Si", "second": "Al", "second_percent": 31, "third": null, "third_percent": 0, "fourth": null, "fourth_percent": 0, "nitrogen": 7}, "nominal_atomic_percent": {"Al": 11.14, "N": 4.48, "O": 59.58, "Si": 24.8}, "method": "One cell of this glass, which learned potentials quenched from the melt and DFT then relaxed. One cell's values scatter about the glass's. Springs kept the hot anions from pairing. So fast a quench leaves more disorder than a real glass has, and the composition may really crystallise or unmix. VASP then calculated the cells in r²SCAN+rVV10 at one k-point, without spin. A cell counts as relaxed if no force is over 0.15 eV/Å. A learned potential proposes how the ions follow a strain or a field, and directions in which it slides are pinned. That can leave one cell's modulus a fifth too high. The moduli are Voigt's averages, an upper bound. Neighbours are counted within 1.32 times the cation's usual distance to its three nearest anions, and their means are over the cations. The mean bond length averages each kind of bond's median. The formation energy is from the elements' crystals and molecules, whose runs had their own cutoff and k-meshes, with no correction. The electrons' responses are plain r²SCAN's. The spectrum is of independent electrons on a finer mesh, with the empty bands raised by HSE06's shift. Tauc's line is fitted where α is 30,000 to 200,000 per cm, and no gap is given where it ends well below the cells' lowest transitions. The index is at 633 nm, from ε∞ in a finite field, with that spectrum's dispersion.", "check_against_measurements": {"summary": "Against measurements on dense films and bulk glasses of oxides and oxynitrides, this method's mean error, and its root-mean-square error in a change, were: density 1% low and 5% (45 cases); Young's modulus 18% low and 21% (29 cases); index 1% high and 3% (34 cases); dielectric constant κ 3% low and 37% (76 cases); Tauc gap 13% low and 23% (31 cases, and 1 with no value). Over amorphous materials of all sorts, they were 1% high and 2% for 50 bond lengths, and 1% high and 13% for 53 coordination numbers. No formation energy or thermal conductivity was compared.", "properties": {"density": {"bar": "met", "least_change_taken_as_resolved": "12%"}, "Young's modulus": {"bar": "missed, with an error in a change of 21% (23% among films), against a bar of 11% and 64% for predicting no change", "least_change_taken_as_resolved": "26%"}, "refractive index": {"bar": "missed, with an error in a change of 4.1% among films, against a bar of 3.5% and 19% for predicting no change", "least_change_taken_as_resolved": "7%"}, "dielectric constant κ": {"bar": "missed, with an error in a change of 37% (45% among films), against a bar of 15% and 90% for predicting no change", "least_change_taken_as_resolved": "57%"}, "Tauc gap": {"bar": "missed, with an error in a change of 23%, against a bar of 9% and 39% for predicting no change", "least_change_taken_as_resolved": "26%"}, "mean bond length": {"bar": "missed, with an error in a change of 2.7% among films, against a bar of 2% and 22% for predicting no change", "least_change_taken_as_resolved": "4%"}, "mean coordination number": {"bar": "missed, with an error in a change of 13% (15% among films), against a bar of 10% and 69% for predicting no change", "least_change_taken_as_resolved": "17%"}}}, "atoms_in_the_cell": {"Al": 10, "N": 4, "O": 57, "Si": 24}, "density_g_per_cm3": 2.492, "youngs_modulus_gpa": 100.85, "mean_coordination": 4.0, "mean_bond_length_angstrom": 1.661, "formation_energy_ev_per_atom": -2.85, "static_dielectric_constant": 5.138, "refractive_index": 1.558, "tauc_gap_ev": 6.351, "bulk_modulus_gpa": 63.083, "shear_modulus_gpa": 40.878, "electronic_dielectric_constant": 2.397, "hse06_gap_between_levels_at_gamma_ev": 5.174, "failures": [], "structure_from_the_learned_potential": {"cubic_cell_side_angstrom": 10.875, "positions_angstrom": {"Al": [[7.165, 8.145, 7.915], [3.244, 9.452, 4.14], [8.374, 8.742, 4.869], [5.225, 3.497, 3.799], [6.94, 1.359, 5.53], [2.159, 10.289, 8.287], [4.118, 5.99, 5.347], [0.459, 0.394, 2.258], [2.708, 3.906, 3.567], [1.783, 7.778, 9.356]], "N": [[2.404, 5.449, 2.656], [0.101, 0.446, 4.15], [5.91, 0.483, 6.798], [9.823, 1.586, 2.181]], "O": [[0.216, 9.672, 1.654], [4.677, 1.001, 1.075], [0.157, 7.119, 6.26], [1.291, 3.227, 4.227], [2.773, 6.952, 5.919], [8.256, 3.718, 1.203], [6.52, 8.224, 1.386], [4.458, 9.345, 5.402], [9.412, 0.05, 9.238], [7.052, 8.934, 6.205], [7.052, 0.949, 10.171], [5.223, 4.567, 8.953], [9.145, 7.914, 1.075], [2.487, 6.222, 9.187], [0.511, 8.046, 10.443], [6.678, 5.75, 0.488], [4.645, 6.673, 3.859], [6.213, 2.652, 4.834], [10.708, 4.217, 2.241], [7.719, 6.545, 8.038], [1.976, 1.125, 1.716], [9.421, 5.094, 6.616], [3.836, 2.665, 2.869], [0.369, 7.013, 2.011], [9.745, 9.42, 5.675], [5.23, 5.627, 6.603], [3.162, 3.824, 10.318], [3.413, 0.421, 7.625], [1.57, 9.289, 5.275], [7.562, 9.251, 9.157], [9.116, 4.456, 9.066], [0.421, 0.087, 7.003], [8.05, 9.199, 3.241], [0.943, 4.111, 8.857], [4.692, 2.918, 7.097], [5.305, 8.775, 7.842], [8.151, 10.187, 0.734], [4.8, 1.866, 9.375], [2.849, 8.257, 2.963], [10.654, 5.419, 4.405], [3.934, 4.325, 4.726], [5.748, 3.329, 0.312], [3.667, 0.081, 3.415], [3.093, 9.033, 9.45], [6.139, 4.374, 2.66], [10.28, 2.197, 8.201], [5.359, 7.555, 9.989], [4.283, 6.764, 1.255], [9.556, 2.961, 4.434], [5.141, 10.228, 10.073], [1.075, 5.199, 0.259], [10.376, 2.91, 10.743], [7.164, 3.991, 7.359], [1.571, 8.615, 7.731], [8.643, 7.043, 5.015], [8.297, 0.758, 4.704], [1.124, 0.302, 9.342]], "Si": [[10.749, 8.239, 1.044], [10.762, 3.9, 3.963], [5.57, 4.303, 7.385], [0.158, 10.315, 5.47], [0.961, 5.557, 1.811], [7.99, 8.869, 1.68], [10.379, 3.456, 9.212], [1.973, 4.862, 9.849], [4.683, 1.386, 7.599], [3.484, 1.15, 2.244], [9.877, 6.227, 5.563], [9.57, 1.387, 3.885], [6.75, 4.305, 1.213], [8.071, 10.503, 10.03], [8.323, 5.076, 7.786], [5.49, 0.818, 10.581], [1.549, 7.88, 6.249], [10.692, 0.658, 8.477], [9.704, 3.012, 1.325], [4.702, 8.874, 9.392], [3.526, 6.812, 2.712], [4.692, 3.504, 9.996], [5.582, 9.698, 6.44], [5.735, 7.053, 0.632]]}}, "structure_relaxed_by_dft": {"cubic_cell_side_angstrom": 10.841, "positions_angstrom": {"Al": [[7.132, 8.116, 7.883], [3.211, 9.418, 4.125], [8.343, 8.714, 4.863], [5.224, 3.489, 3.793], [6.937, 1.352, 5.535], [2.138, 10.269, 8.254], [4.13, 5.983, 5.329], [0.46, 0.396, 2.25], [2.707, 3.885, 3.568], [1.782, 7.756, 9.326]], "N": [[2.386, 5.428, 2.663], [0.112, 0.439, 4.14], [5.899, 0.486, 6.793], [9.791, 1.572, 2.177]], "O": [[0.203, 9.642, 1.647], [4.66, 1.0, 1.067], [0.156, 7.084, 6.245], [1.29, 3.197, 4.211], [2.772, 6.917, 5.898], [8.245, 3.708, 1.195], [6.472, 8.207, 1.391], [4.427, 9.321, 5.382], [9.391, 0.053, 9.217], [7.027, 8.909, 6.179], [7.033, 0.971, 10.109], [5.199, 4.575, 8.935], [9.091, 7.895, 1.043], [2.493, 6.204, 9.163], [0.501, 8.017, 10.401], [6.668, 5.736, 0.479], [4.64, 6.667, 3.837], [6.213, 2.636, 4.82], [10.676, 4.186, 2.229], [7.699, 6.524, 8.022], [1.958, 1.158, 1.705], [9.4, 5.063, 6.601], [3.84, 2.657, 2.868], [0.339, 6.986, 2.006], [9.718, 9.382, 5.677], [5.248, 5.632, 6.58], [3.15, 3.809, 10.313], [3.394, 0.424, 7.588], [1.57, 9.249, 5.252], [7.534, 9.23, 9.113], [9.104, 4.459, 9.062], [0.449, 0.07, 6.996], [8.036, 9.171, 3.233], [0.956, 4.087, 8.817], [4.666, 2.928, 7.074], [5.281, 8.746, 7.811], [8.096, 10.175, 0.734], [4.775, 1.869, 9.339], [2.822, 8.227, 2.941], [10.621, 5.394, 4.381], [3.936, 4.319, 4.717], [5.745, 3.31, 0.314], [3.635, 0.073, 3.391], [3.074, 9.016, 9.425], [6.135, 4.373, 2.661], [10.235, 2.195, 8.149], [5.342, 7.529, 9.948], [4.256, 6.722, 1.237], [9.516, 2.94, 4.427], [5.134, 10.203, 10.03], [1.059, 5.183, 0.257], [10.361, 2.875, 10.7], [7.15, 3.959, 7.364], [1.569, 8.582, 7.705], [8.608, 7.012, 4.996], [8.276, 0.727, 4.701], [1.131, 0.328, 9.33]], "Si": [[10.699, 8.212, 1.032], [10.725, 3.871, 3.953], [5.559, 4.301, 7.371], [0.165, 10.277, 5.458], [0.948, 5.535, 1.811], [7.944, 8.85, 1.672], [10.354, 3.442, 9.177], [1.97, 4.844, 9.822], [4.659, 1.394, 7.569], [3.471, 1.156, 2.23], [9.842, 6.195, 5.543], [9.538, 1.366, 3.875], [6.742, 4.295, 1.211], [8.038, 10.48, 9.989], [8.304, 5.056, 7.778], [5.475, 0.828, 10.539], [1.547, 7.844, 6.228], [10.667, 0.666, 8.457], [9.683, 2.989, 1.311], [4.68, 8.85, 9.36], [3.507, 6.784, 2.697], [4.679, 3.501, 9.974], [5.554, 9.675, 6.417], [5.711, 7.028, 0.622]]}}, "run_times": ["melt and quench on the learned potential PET-MAD-S 1.6 (with VASP's single points, to correct its pressure), 6 runs (95 to 103 atoms): 4,085 to 5,895 s each on 4 vCPUs (AMD EPYC, Intel Xeon).", "r²SCAN+rVV10 relaxation in VASP, 6 runs (95 to 103 atoms): 195 to 405 s each on 16 vCPUs (AMD EPYC, Intel Xeon).", "r²SCAN response to a field in VASP, 4 runs (95 to 103 atoms): 666 to 1,210 s each on 16 vCPUs (AMD EPYC, Intel Xeon).", "r²SCAN response to a field in VASP (again, by damped steps, as the Born charges had missed their sum rule) (100 atoms): 2,401 s on 16 vCPUs (AMD EPYC).", "r²SCAN+rVV10 force constants in VASP, 4 runs (95 to 103 atoms): 351 to 757 s each on 16 vCPUs (AMD EPYC, Intel Xeon).", "r²SCAN+rVV10 elastic constants in VASP, 6 runs (95 to 103 atoms): 593 to 1,527 s each on 16 vCPUs (AMD EPYC, Intel Xeon).", "HSE06 levels in VASP, 4 runs (95 to 103 atoms): 109 to 154 s each on 16 vCPUs (AMD EPYC, Intel Xeon).", "r²SCAN optical spectrum in VASP, 4 runs (95 to 103 atoms): 278 to 721 s each on 16 vCPUs (AMD EPYC, Intel Xeon)."]}